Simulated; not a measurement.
{"material": "amorphous SiO₂/largely crystalline HfO₂ with an oxide layer of 75% Sc and 25% Gd", "family": "dipole layers between amorphous silica and largely crystalline hafnia", "design": {"dopant": "Sc", "codopant": "Gd", "share": 25}, "added_cations_1e14_per_cm2": {"Gd": 1.81, "Sc": 5.44}, "method": "Learned potentials made this structure. NEP89 quenched the two films, and PET-MAD relaxed them, and then, with every mass set to 25 u, melted the middle of the stack at 5000 K, held it at 3200 K for 4.5 ps, cooled it to 1400 K in 9 ps and then to 100 K, and relaxed it. r²SCAN in VASP at 420 eV (PAW, Γ point, dipole correction) then relaxed it for up to 12 steps, towards 0.12 eV/Å. Atoms tagged 0 stayed where the potentials put them, and those tagged 2 moved as one body. A threshold shift is the vacuum step of a blank, which is the same stack with a layer of HfO₂, less this stack's. The learned potential is poor for open 4f shells, so it melted Y in place of Gd, and only the DFT relaxation tells the two apart. There Gd is trivalent, with its 4f electrons held in the core, so their levels are left out of the gap. Our DFT code has no PAW file of Eu, Gd or Yb with 4f in the core, so VASP calculated these cells. The undoped ones are our DFT code's.", "check_against_measurements": "This method missed its check: for six elements, differences between mean shifts were 0.32 V off, where 0.25 was allowed and predicting no change gives 0.44. That supports a large change's direction, and not its size. The other quantities are unchecked. Measured with Gd alone, in other stacks: about −0.35 V from a cap of unknown dose, though +0.11 V without the gate's silicon overlayer (Caraveo-Frescas et al., Applied Physics Letters, 2012). Measured with Sc alone, in other stacks: −0.05 V for a whole film of its oxide, with fixed charge taken out (Adachi et al., ECS Transactions 11(4), 157, 2007).", "limits": "There is no silicon channel, gate metal or fixed charge, and the layer was put at the interface by hand. The potentials have no explicit long-range electrostatics. PET-MAD's energies favour large dipoles more than r²SCAN's do, so it probably exaggerates differences between layers. The slab's free faces can set its gap. The melt's height is fixed by an assumed volume for each oxide, which the added thickness mostly repeats.", "note": "This is one small glass. Its step scatters from glass to glass by 0.6 to 1.2 V, depending on the layer, so only the mean of many is a prediction. A state's shares are of its weight inside VASP's PAW spheres, and another division would give other shares.", "zero_of_the_shifts": "The blank only adds HfO₂ to HfO₂, which should shift nothing, yet its vacuum step lies 0.26 ± 0.05 V from that of the stack with no layer, for an unknown cause. So the zero of these shifts is unsure by about that much, and those from the blank were mostly more negative than the measured ones.", "threshold_shift_of_all_cells_V": {"mean": -0.302, "standard_error": 0.073, "cells": 128, "mean_from_the_stack_with_no_layer": -0.037}, "r2SCAN": {"vacuum_step_hafnia_less_silica_eV": -0.211, "slab_gap_eV": 3.955, "highest_filled_state_shares": {"O": 0.91, "Si": 0.0, "Hf": 0.07, "Sc": 0.02, "Gd": 0.0}, "lowest_empty_state_shares": {"O": 0.21, "Si": 0.05, "Hf": 0.09, "Sc": 0.61, "Gd": 0.03}, "threshold_shift_V": -1.579, "largest_force_left_eV_per_angstrom": 0.209, "dopants": {"Gd": {"effective_coordination_number": 5.5, "oxygen_bond_angstrom": 2.326, "share_of_its_oxygens_on_Si": 0.33, "share_of_its_oxygens_on_Hf": 0.92}, "Sc": {"effective_coordination_number": 5.29, "oxygen_bond_angstrom": 2.093, "share_of_its_oxygens_on_Si": 0.11, "share_of_its_oxygens_on_Hf": 0.89}}, "Si_O_Si_bridges": 43, "oxygens_on_one_Si": 9, "O_O_bonds": 0}, "structure_from_the_learned_potentials": {"cell_angstrom": [10.5, 10.5, 29.0], "elements": "O O Si O Si O Si O O O O Si O Si O O Si O O O O O O Si O O O O Si O O O Si Si Si O O Si O O Si O Si O O Si Si O O Si O Si Si O Si Si O O O O O O O O O O O Si O O Si Si Hf O O Hf O Hf Hf O O O O O O Hf O Hf O O O O O Hf Hf O Hf Hf O O Hf Hf O O Hf Hf Hf O O Hf O Hf O O O O O O Hf Hf O O O Hf O Hf O O O O O O O O O O O O Hf O O O Hf Hf O Sc O O Sc Sc Gd O O O O O Sc O Sc Gd O O O Sc", "tags": "11100011000100101010111111001111011110100100110001010000101110011011010122222211221222221121222212211121121121211122221212121121112111112112112111111111111111111111", "positions_angstrom": [[6.529, 2.217, 10.331], [3.231, 5.72, 10.28], [0.565, 7.523, 11.309], [10.055, 2.446, 9.082], [4.059, 4.326, 6.132], [10.076, 6.903, 7.923], [3.767, 6.238, 11.762], [8.382, 10.329, 12.892], [9.13, 8.247, 6.045], [6.52, 6.773, 7.886], [8.006, 0.011, 5.977], [4.6, 8.918, 10.672], [5.602, 4.932, 6.066], [1.937, 6.441, 5.824], [1.263, 7.65, 9.876], [5.473, 0.71, 6.714], [6.801, 5.482, 12.005], [7.048, 4.171, 8.118], [7.437, 7.012, 12.006], [9.766, 10.467, 7.83], [9.056, 0.435, 10.353], [5.539, 7.869, 9.901], [3.498, 9.613, 9.691], [3.076, 0.673, 9.505], [4.844, 3.914, 9.635], [9.929, 6.333, 11.189], [3.003, 5.303, 5.286], [2.064, 6.485, 7.449], [9.5, 10.322, 11.783], [7.494, 4.816, 13.284], [2.018, 3.559, 9.476], [5.226, 5.615, 12.068], [3.913, 1.186, 6.558], [8.671, 7.354, 11.082], [6.438, 3.711, 9.607], [5.601, 10.119, 11.148], [1.31, 7.739, 12.642], [9.46, 9.825, 6.34], [7.21, 4.736, 10.629], [7.665, 1.368, 8.171], [1.809, 9.397, 6.081], [8.209, 7.785, 9.634], [6.841, 5.403, 7.063], [6.835, 9.361, 8.09], [9.72, 8.652, 11.436], [0.956, 2.461, 10.037], [6.793, 7.977, 8.945], [0.389, 10.054, 5.556], [3.007, 0.001, 5.848], [5.483, 1.287, 11.214], [3.948, 2.685, 5.839], [3.372, 4.446, 9.234], [1.074, 7.456, 8.284], [0.328, 6.162, 5.519], [9.141, 1.09, 8.846], [9.542, 6.713, 6.397], [7.721, 1.418, 15.854], [3.537, 4.511, 7.612], [3.998, 1.508, 10.549], [5.54, 1.582, 12.78], [2.88, 5.769, 13.016], [3.166, 1.264, 8.004], [1.465, 8.93, 7.644], [0.906, 2.646, 11.667], [3.903, 7.907, 11.741], [2.218, 7.992, 5.319], [0.444, 0.238, 12.354], [7.429, 5.325, 14.837], [8.254, 5.712, 6.283], [1.528, 0.939, 9.855], [6.946, 0.243, 7.22], [1.037, 1.639, 12.994], [9.705, 8.87, 23.277], [2.701, 2.373, 21.708], [7.95, 4.777, 23.704], [7.954, 0.962, 22.189], [9.699, 2.375, 21.705], [4.452, 0.962, 22.192], [6.322, 2.897, 16.277], [9.533, 1.112, 18.006], [2.702, 7.62, 21.692], [0.953, 10.014, 23.709], [2.8, 9.452, 18.365], [7.956, 10.019, 23.71], [9.703, 5.093, 21.889], [6.204, 8.871, 23.281], [6.202, 10.347, 21.9], [0.955, 6.208, 22.172], [1.198, 0.615, 16.557], [1.391, 3.972, 19.212], [4.45, 10.018, 23.714], [2.224, 6.639, 17.853], [9.708, 7.621, 21.689], [2.704, 3.626, 23.29], [6.202, 3.629, 23.285], [7.951, 2.333, 23.661], [0.887, 5.144, 17.681], [9.701, 3.627, 23.287], [9.704, 10.347, 21.893], [9.602, 3.825, 17.929], [2.905, 2.837, 19.708], [9.82, 7.783, 19.558], [4.454, 2.331, 23.665], [3.219, 1.991, 17.866], [6.348, 7.754, 19.468], [0.953, 0.962, 22.187], [9.541, 2.539, 19.587], [0.869, 6.457, 20.048], [0.953, 7.572, 23.648], [7.763, 0.038, 18.046], [0.953, 4.771, 23.705], [1.889, 6.871, 14.389], [1.4, 3.562, 16.398], [7.927, 1.21, 19.932], [6.203, 5.094, 21.884], [7.956, 7.578, 23.643], [6.198, 2.373, 21.705], [2.705, 5.091, 21.891], [2.494, 7.688, 19.53], [7.954, 6.211, 22.17], [9.634, 6.427, 17.882], [4.454, 4.775, 23.706], [6.138, 1.398, 17.842], [2.703, 8.869, 23.28], [8.235, 9.25, 16.35], [9.727, 7.681, 16.183], [0.949, 2.328, 23.662], [5.819, 9.312, 18.14], [0.042, 8.775, 17.708], [3.364, 7.745, 15.405], [6.205, 7.624, 21.691], [0.538, 6.031, 15.646], [7.99, 3.808, 19.932], [4.599, 2.352, 15.402], [6.591, 6.736, 17.809], [4.44, 7.153, 19.882], [4.457, 7.578, 23.643], [6.389, 3.942, 17.889], [4.38, 0.283, 18.152], [2.703, 10.346, 21.896], [7.986, 6.53, 20.033], [4.382, 1.067, 20.016], [4.454, 6.21, 22.17], [2.506, 1.984, 15.941], [8.136, 9.028, 19.318], [4.542, 0.641, 14.2], [8.13, 6.767, 15.144], [0.723, 8.51, 15.102], [7.95, 5.145, 18.416], [0.809, 10.486, 18.601], [5.668, 7.584, 15.968], [5.888, 5.492, 15.294], [0.902, 1.415, 20.011], [0.872, 9.032, 20.026], [8.023, 4.038, 15.657], [0.124, 2.174, 14.191], [2.165, 9.205, 16.35], [3.697, 0.053, 16.108], [6.198, 2.812, 19.659], [9.765, 2.51, 16.096], [2.507, 1.357, 13.752], [5.823, 9.584, 14.666], [4.502, 3.849, 19.897], [7.637, 10.257, 14.694]]}, "structure_after_r2SCAN": {"cell_angstrom": [10.5, 10.5, 29.0], "elements": "O O Si O Si O Si O O O O Si O Si O O Si O O O O O O Si O O O O Si O O O Si Si Si O O Si O O Si O Si O O Si Si O O Si O Si Si O Si Si O O O O O O O O O O O Si O O Si Si Hf O O Hf O Hf Hf O O O O O O Hf O Hf O O O O O Hf Hf O Hf Hf O O Hf Hf O O Hf Hf Hf O O Hf O Hf O O O O O O Hf Hf O O O Hf O Hf O O O O O O O O O O O O Hf O O O Hf Hf O Sc O O Sc Sc Gd O O O O O Sc O Sc Gd O O O Sc", "tags": "11100011000100101010111111001111011110100100110001010000101110011011010122222211221222221121222212211121121121211122221212121121112111112112112111111111111111111111", "positions_angstrom": [[6.53, 2.275, 10.363], [3.166, 5.782, 10.257], [0.504, 7.719, 11.304], [10.055, 2.446, 9.082], [4.059, 4.326, 6.132], [10.076, 6.903, 7.923], [3.611, 6.338, 11.769], [8.086, 10.371, 12.805], [9.13, 8.247, 6.045], [6.52, 6.773, 7.886], [8.006, 0.011, 5.977], [4.601, 8.972, 10.661], [5.602, 4.932, 6.066], [1.937, 6.441, 5.824], [1.195, 7.707, 9.868], [5.473, 0.71, 6.714], [6.643, 5.581, 11.984], [7.048, 4.171, 8.118], [7.31, 7.101, 11.959], [9.766, 10.467, 7.83], [8.946, 0.467, 10.324], [5.524, 7.91, 9.884], [3.496, 9.671, 9.686], [3.078, 0.733, 9.533], [4.824, 3.965, 9.64], [9.914, 6.472, 11.332], [3.003, 5.303, 5.286], [2.064, 6.485, 7.449], [9.282, 10.422, 11.798], [7.314, 4.978, 13.312], [2.011, 3.602, 9.448], [5.063, 5.678, 12.078], [3.913, 1.186, 6.558], [8.611, 7.426, 11.124], [6.414, 3.75, 9.613], [5.616, 10.169, 11.112], [1.304, 8.142, 12.55], [9.46, 9.825, 6.34], [7.118, 4.82, 10.64], [7.665, 1.368, 8.171], [1.809, 9.397, 6.081], [8.21, 7.751, 9.627], [6.841, 5.403, 7.063], [6.835, 9.361, 8.09], [9.6, 8.776, 11.443], [0.927, 2.538, 10.008], [6.793, 7.977, 8.945], [0.389, 10.054, 5.556], [3.007, 0.001, 5.848], [5.494, 1.325, 11.245], [3.948, 2.685, 5.839], [3.358, 4.501, 9.234], [1.074, 7.456, 8.284], [0.328, 6.162, 5.519], [9.141, 1.09, 8.846], [9.542, 6.713, 6.397], [7.182, 1.984, 15.488], [3.537, 4.511, 7.612], [4.013, 1.564, 10.569], [5.533, 1.602, 12.827], [2.607, 5.994, 12.974], [3.166, 1.264, 8.004], [1.465, 8.93, 7.644], [0.697, 2.847, 11.58], [3.874, 7.982, 11.717], [2.218, 7.992, 5.319], [0.126, 0.494, 12.429], [7.074, 5.666, 14.785], [8.254, 5.712, 6.283], [1.544, 1.021, 9.935], [6.946, 0.243, 7.22], [0.777, 1.908, 12.929], [9.114, 9.322, 23.059], [2.111, 2.824, 21.49], [7.36, 5.228, 23.486], [7.363, 1.414, 21.971], [9.109, 2.827, 21.487], [3.862, 1.414, 21.974], [5.78, 3.405, 16.046], [8.941, 1.512, 17.811], [2.111, 8.072, 21.474], [0.362, 10.466, 23.491], [2.276, 9.896, 18.23], [7.366, 10.471, 23.492], [9.113, 5.545, 21.671], [5.613, 9.323, 23.063], [5.611, 10.799, 21.682], [0.364, 6.66, 21.954], [0.68, 1.015, 16.376], [1.066, 4.567, 18.998], [3.859, 10.47, 23.496], [1.63, 7.206, 17.593], [9.118, 8.073, 21.471], [2.113, 4.078, 23.072], [5.612, 4.081, 23.067], [7.36, 2.785, 23.443], [0.359, 5.596, 17.509], [9.111, 4.079, 23.069], [9.114, 10.799, 21.675], [9.205, 4.22, 17.863], [2.364, 3.262, 19.499], [9.251, 8.199, 19.354], [3.864, 2.783, 23.447], [2.636, 2.373, 17.674], [5.784, 8.158, 19.273], [0.363, 1.413, 21.969], [8.912, 2.911, 19.42], [0.296, 6.911, 19.824], [0.362, 8.024, 23.43], [7.186, 0.415, 17.854], [0.363, 5.222, 23.487], [1.501, 7.158, 14.309], [0.94, 4.017, 16.274], [7.318, 1.599, 19.73], [5.612, 5.546, 21.666], [7.365, 8.03, 23.425], [5.608, 2.825, 21.487], [2.114, 5.543, 21.673], [1.928, 8.141, 19.332], [7.363, 6.663, 21.952], [9.068, 6.876, 17.647], [3.864, 5.227, 23.488], [5.598, 1.799, 17.552], [2.112, 9.321, 23.062], [7.751, 9.759, 16.131], [9.232, 8.127, 15.975], [0.358, 2.78, 23.444], [5.284, 9.75, 18.026], [-0.448, 9.205, 17.451], [2.928, 8.06, 15.285], [5.614, 8.076, 21.473], [0.002, 6.408, 15.45], [7.411, 4.212, 19.717], [4.06, 2.777, 15.245], [6.032, 7.132, 17.622], [3.865, 7.583, 19.669], [3.866, 8.029, 23.425], [5.818, 4.35, 17.702], [3.85, 0.723, 17.962], [2.112, 10.797, 21.678], [7.427, 6.955, 19.825], [3.856, 1.517, 19.81], [3.863, 6.662, 21.952], [1.964, 2.408, 15.737], [7.596, 9.424, 19.097], [4.096, 0.988, 14.176], [7.573, 7.197, 14.981], [0.296, 8.815, 14.889], [7.421, 5.532, 18.184], [0.272, 10.936, 18.399], [5.189, 7.893, 15.746], [5.486, 5.628, 15.121], [0.321, 1.916, 19.786], [0.275, 9.482, 19.811], [7.689, 4.575, 15.805], [0.057, 2.61, 14.172], [1.64, 9.546, 16.23], [3.18, 0.429, 15.96], [5.605, 3.207, 19.444], [9.295, 2.889, 15.984], [2.247, 1.587, 13.558], [5.328, 9.887, 14.582], [3.953, 4.267, 19.708], [7.072, 10.754, 14.444]]}, "run_times": ["melt and quench of 2 cells with the learned potential PET-MAD, 64 runs (164 atoms): 2,049 to 6,253 s each on 4 vCPUs (AMD EPYC, Intel Xeon).", "r²SCAN relaxation in VASP, 128 runs (164 atoms): 1,185 to 4,456 s each on 16 vCPUs (AMD EPYC, Intel Xeon).", "HSE06 single point in VASP, 4 runs (164 atoms): 1,251 to 1,996 s each on 16 vCPUs (AMD EPYC, Intel Xeon)."]}